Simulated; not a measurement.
{"series": "Guests put into the same voids of amorphous Cu₅₀Zr₅₀, in which only the guest changes", "guest": "Cu", "host": "amorphous Cu₅₀Zr₅₀", "what": "One extra Cu atom, put in turn into each cell's roomiest void and the roomiest that lies 4.5 Å or more from that, and the lowest way that was found out of the place in which it comes to rest. That can be the site of a host atom, which it has pushed away. These are single hops, often uphill or with neighbours moving too, and not a path across the film.", "method": "Plane-wave PAW DFT in our DFT code, in neutral cells at the host's own lattice, with a Gaussian smearing of 0.1 eV and no vibrational terms. r²SCAN relaxed the atoms to about 0.025 eV/Å, and ran climbing-image elastic bands to 0.06, at the one k-point (¼, ¼, ¼) and without the program's default test that a top has only one unstable direction. Its energies are single points with a search for lower electronic states, on a shifted 2×2×2 mesh, with a smooth cutoff centred on 510 eV, and are extrapolated to no smearing. PBEsol and RPBE have the same structures, scaled to the host's volume in that functional, with no relaxation or search of their own, so a very low barrier can come out negative. They start from r²SCAN's state, or for a foreign guest from V to Ni afresh, with a moment on it.", "search": "The learned potential PET-MAD-S 1.6 let the guest fall, up to six times, to any lower state that it found within 2 Å or behind a barrier under 0.3 eV. It then pulled it in up to 16 directions until it rested in a well 2 Å or more away, and relaxed up to six of those paths. r²SCAN ran up to four of the lowest. From r²SCAN's start, the learned potential PET-MAD then made bands to up to 32 points around the guest, and r²SCAN ran up to three of the lowest. Where r²SCAN met a lower start, both searches proposed again from there, for up to six rounds in all. r²SCAN's lowest band from the last start that moves the guest 1.8 Å or more is given, with any that ends in a well preferred.", "definitions": "The solution energy is the cell's with the guest, less the host's and that of an atom of the guest's element. Where the host relaxed to a lower state once the guest was taken out, that state is the reference (host_settled_by_eV). The barrier is the path's top over its start, and the top over the element is the sum of those two. Any settling of the glass along the path counts in its top and end. An element's reference is its crystal, relaxed in each functional: face-centred cubic Cu. A rate is (kT/h) exp(−barrier/kT), with that prefactor assumed, for a guest that is already at the start. It ignores the hop back, and so is no rate of diffusion. Neighbours lie within 0.45 Å of the sum of the two covalent radii. Charges and volumes are Bader's, and are null where the program warned of unstable basins at or beside the guest, and for Be, whose charges proved erratic. Moments are Hirshfeld's, and in a host that is otherwise no magnet a small one on the cell alone may be an artefact. atoms_near lists those within 3.6 Å of the guest, by their x, y and z from it in Å. band is at the one k-point, and gives each image's distance of the guest from its start in Å, and its energy in eV. Of the other bands, an unfinished one was usually stopped as too high, so its top is no saddle, and one to no well ends under 0.05 eV below its top. band's_warnings are the program's own codes. estimated_change_at_a_relaxed_volume_eV comes from the pressures and the bulk modulus, and isn't included in any value.", "lab_check": "This missed its check. In 16 scored cases in glasses of metals alone, the main method's mean barrier was on average 48% from the measured activation energy of diffusion (Hahn et al., 1987; Dörner and Mehrer, 1991; Sharma et al., 1994; Faupel et al., 2003; Rigoni et al., 2024), and too low in all, where our mark was 20%. So these single hops' barriers and rates shouldn't be taken for those of long-range diffusion. Changes between guests in one glass were off by a mean of 0.18 eV, or 65% of their measured size, and 8 of the 8 over 0.3 eV had the right sign. Ag's mean barrier in CuZr was 32% over a doubtful measurement that we had set aside beforehand. No solution energy was checked.", "known_errors": "Sites differ, so in nitrides and carbides a case's mean solution energy has a standard error of about 0.24 eV (34% of its typical size), and its mean barrier one of 0.23 eV (18%). In other hosts those are 0.16 eV (26%) and 0.18 eV (16%). A missed path leaves a barrier too high, and a missed site leaves a solution energy too high and usually its barrier too low. A settling of the glass that no run exposed counts as binding, and leaves a solution energy too low. The later rounds of the search lowered the first round's top by over 0.1 eV in 161 of 791 voids. In 5% of hops the motion across the top is chiefly the host's, so the barrier of the guest's own step may differ. In 15 cases, a search twice as hard from another seed moved 90 solution energies by a mean of 0.24 eV (31% of their mean size): 22 down and 14 up by over 0.1 eV, and at worst by 2.0. It moved 88 barriers by a mean of 0.29 eV (22% of their mean size): 22 down and 24 up by over 0.1 eV, and at worst by 2.5. It moved those 15 cases' mean barriers by a mean of 0.16 eV (12% of their mean size). Going from the one k-point to the mesh moved 1309 barriers of voids and vacancies by a mean of 0.05 eV (5% of their mean size), and a 3×3×3 mesh then moved 16 voids' barriers by a mean of 0.02 eV (1% of their mean size). VASP's r²SCAN, on the same structures, differed from 23 barriers by a mean of 0.005 eV (0.5% of their mean size). The test of a top's order left 13 voids' barriers unchanged, 12 of them in metallic glasses. Three more, in trial cells of nitrides, gave no comparison, as the repeat found a lower start. No larger cell was tried.", "the_host": {"cells": "3 periodic cells with no surface, chosen from four or five for a low energy and no strong Bragg peak, though so small a cell can be partly ordered or demixed. Learned potentials quenched them from the melt (NEP89, under 1 GPa, at about 1 and 6 K/ps). The learned PET-MAD-S 1.6 annealed each briefly and kept whichever of 530 or more local disturbances, swaps of unlike atoms among them, lowered it, and r²SCAN relaxed it to about zero stress. Such a glass can still settle further, and a deposited film can be more porous, less pure or crystalline.", "atoms_in_a_cell": {"Cu": 50, "Zr": 50}, "in_r²SCAN_without_spin": {"density_g_cm3": 7.39, "one_cell's_rough_bulk_modulus_GPa": 120, "states_at_the_Fermi_level_per_eV_and_atom": 0.82}}, "over_the_voids": {"solution_energy_eV": {"count": 6, "mean": {"r²SCAN": 0.03, "PBEsol": 0.06, "RPBE": 0.05}, "r²SCAN's_range": [-0.32, 0.27], "r²SCAN's_standard_error": 0.09, "methods'_agreement_beyond_0.05_eV": {"on_each_member's_sign": {"agree": 5, "disagree": 0, "too_close_to_tell": 1}, "on_each_pair's_order": {"agree": 13, "disagree": 0, "too_close_to_tell": 2}}}, "barrier_eV": {"count": 6, "mean": {"r²SCAN": 0.71, "PBEsol": 0.73, "RPBE": 0.68}, "r²SCAN's_range": [0.46, 1.15], "r²SCAN's_standard_error": 0.1, "methods'_agreement_beyond_0.05_eV": {"on_each_member's_sign": {"agree": 6, "disagree": 0}, "on_each_pair's_order": {"agree": 12, "disagree": 0, "too_close_to_tell": 3}}}, "top_over_the_element_eV": {"count": 6, "mean": {"r²SCAN": 0.74, "PBEsol": 0.79, "RPBE": 0.73}, "r²SCAN's_range": [0.6, 0.92], "r²SCAN's_standard_error": 0.05, "methods'_agreement_beyond_0.05_eV": {"on_each_member's_sign": {"agree": 6, "disagree": 0}, "on_each_pair's_order": {"agree": 9, "disagree": 2, "too_close_to_tell": 4}}}}, "voids": [{"cell": 1, "solution_energy_eV": {"r²SCAN": 0.01, "PBEsol": 0.04, "RPBE": 0.01}, "barrier_eV": {"r²SCAN": 0.76, "PBEsol": 0.74, "RPBE": 0.68}, "top_over_the_element_eV": {"r²SCAN": 0.77, "PBEsol": 0.79, "RPBE": 0.69}, "end_over_start_eV": {"r²SCAN": 0.5, "PBEsol": 0.33, "RPBE": 0.39}, "log10_of_the_hop's_rate_per_s": {"100 °C": {"r²SCAN": 2.7, "PBEsol": 2.8, "RPBE": 3.6, "spread": 0.9}, "400 °C": {"r²SCAN": 7.5, "PBEsol": 7.6, "RPBE": 8.0, "spread": 0.5}}, "in_r²SCAN": {"start's_distance_from_the_void_Å": 0.2, "at_the_start": {"neighbours": {"Cu": {"count": 1, "shortest_Å": 3.06, "mean_Å": 3.06}, "Zr": {"count": 8, "shortest_Å": 2.49, "mean_Å": 2.77}}, "charge_e": -1.79, "volume_Å³": 21.1, "moment_μB": 0.0, "atoms_near": "Zr -1.14 1.96 -1.05; Zr 0.13 0.28 2.51; Zr 0.30 -1.99 -1.64; Zr 2.50 -0.73 0.59; Zr -2.53 -0.87 0.04; Zr 1.71 0.81 -2.27; Cu -1.16 -0.06 -2.83; Zr 1.76 2.34 0.91; Zr -0.43 -2.72 1.64"}, "host_atoms_displaced_over_1_Å_at_the_start": {}, "rise_in_the_cell's_pressure_on_insertion_GPa": 0.96, "estimated_change_at_a_relaxed_volume_eV": {"solution_energy": -0.04, "barrier": -0.01}, "at_the_top": {"neighbours": {"Cu": {"count": 1, "shortest_Å": 3.02, "mean_Å": 3.02}, "Zr": {"count": 7, "shortest_Å": 2.49, "mean_Å": 2.79}}, "charge_e": -1.48, "volume_Å³": 20.4, "moment_μB": 0.0, "cell's_moment_μB": 1.1, "atoms_near": "Zr -0.11 -0.81 -2.35; Zr 2.45 0.52 0.39; Zr -0.71 -1.80 1.70; Zr -0.10 1.57 2.13; Zr -2.80 0.15 -0.07; Zr -1.14 2.65 -0.91; Cu 1.42 -0.63 2.59; Cu 1.91 -2.41 0.68; Zr 1.55 1.82 -2.46; Zr -1.94 -2.83 -0.91"}, "moving_most_across_the_top": "the guest", "at_the_end": {"neighbours": {"Cu": {"count": 6, "shortest_Å": 2.33, "mean_Å": 2.61}, "Zr": {"count": 5, "shortest_Å": 2.64, "mean_Å": 2.91}}, "charge_e": -0.73, "volume_Å³": 16.1, "moment_μB": 0.0}, "jump_Å": 3.06, "neighbours_left_behind": 6, "other_atoms_that_moved_over_1_Å": ["Zr 1.0"], "band": [[0.0, 0.0], [0.2, 0.12], [0.7, 0.61], [1.1, 0.74], [1.5, 0.68], [1.8, 0.65], [2.3, 0.69], [2.5, 0.68], [2.7, 0.59], [2.9, 0.53], [3.1, 0.49]], "other_bands'_tops_eV": ["0.74", "0.85", "0.85", "1.05", "1.05 (unfinished)"], "moved_with_spin": false, "rise_in_the_cell's_pressure_from_start_to_top_GPa": 0.13}}, {"cell": 1, "solution_energy_eV": {"r²SCAN": 0.27, "PBEsol": 0.32, "RPBE": 0.31}, "barrier_eV": {"r²SCAN": 0.65, "PBEsol": 0.59, "RPBE": 0.6}, "top_over_the_element_eV": {"r²SCAN": 0.92, "PBEsol": 0.91, "RPBE": 0.91}, "end_over_start_eV": {"r²SCAN": 0.44, "PBEsol": 0.34, "RPBE": 0.36}, "log10_of_the_hop's_rate_per_s": {"100 °C": {"r²SCAN": 4.1, "PBEsol": 5.0, "RPBE": 4.8, "spread": 0.9}, "400 °C": {"r²SCAN": 8.3, "PBEsol": 8.8, "RPBE": 8.7, "spread": 0.5}}, "in_r²SCAN": {"start's_distance_from_the_void_Å": 0.6, "at_the_start": {"neighbours": {"Cu": {"count": 5, "shortest_Å": 2.39, "mean_Å": 2.57}, "Zr": {"count": 5, "shortest_Å": 2.49, "mean_Å": 2.67}}, "charge_e": -0.86, "volume_Å³": 15.0, "moment_μB": 0.0, "atoms_near": "Cu -2.18 -0.93 -0.31; Cu -0.29 -1.21 -2.16; Zr -1.11 1.45 1.71; Zr 1.70 -1.82 -0.24; Cu 1.59 0.81 -1.79; Cu 0.33 2.61 -0.41; Zr -1.38 1.20 -1.95; Zr 2.22 1.20 0.97; Cu 0.95 -0.49 2.56; Zr -1.21 -1.85 2.02"}, "host_atoms_displaced_over_1_Å_at_the_start": {}, "rise_in_the_cell's_pressure_on_insertion_GPa": 0.94, "estimated_change_at_a_relaxed_volume_eV": {"solution_energy": -0.04, "barrier": -0.01}, "at_the_top": {"neighbours": {"Cu": {"count": 4, "shortest_Å": 2.27, "mean_Å": 2.45}, "Zr": {"count": 5, "shortest_Å": 2.45, "mean_Å": 2.83}}, "charge_e": null, "moment_μB": 0.0, "cell's_moment_μB": 0.7, "atoms_near": "Cu -2.04 0.42 -0.91; Cu 1.19 -1.57 1.46; Zr 2.23 -0.54 -0.87; Cu 1.00 0.84 2.15; Cu 0.13 0.10 -2.55; Zr -1.32 -0.68 2.15; Zr -0.78 2.46 0.75; Zr -1.10 -2.24 -1.65; Cu 1.34 -2.96 -0.50; Zr 2.44 2.38 0.40"}, "moving_most_across_the_top": "the guest", "at_the_end": {"neighbours": {"Cu": {"count": 5, "shortest_Å": 2.29, "mean_Å": 2.58}, "Zr": {"count": 6, "shortest_Å": 2.54, "mean_Å": 2.86}}, "charge_e": -0.8, "volume_Å³": 15.4, "moment_μB": 0.0}, "jump_Å": 2.24, "neighbours_left_behind": 4, "other_atoms_that_moved_over_1_Å": [], "band": [[0.0, 0.0], [0.2, 0.11], [0.9, 0.44], [1.0, 0.5], [1.4], [1.9, 0.48], [2.2, 0.39]], "other_bands'_tops_eV": ["0.57", "0.59", "0.59", "0.59"], "moved_with_spin": false, "rise_in_the_cell's_pressure_from_start_to_top_GPa": 0.1}}, {"cell": 2, "doubts": ["Some of these results are doubtful; see the notes after them."], "solution_energy_eV": {"r²SCAN": -0.32, "PBEsol": -0.33, "RPBE": -0.32}, "barrier_eV": {"r²SCAN": 1.15, "PBEsol": 1.26, "RPBE": 1.16}, "top_over_the_element_eV": {"r²SCAN": 0.83, "PBEsol": 0.93, "RPBE": 0.84}, "end_over_start_eV": {"r²SCAN": 0.64, "PBEsol": 0.76, "RPBE": 0.75}, "log10_of_the_hop's_rate_per_s": {"100 °C": {"r²SCAN": -2.6, "PBEsol": -4.1, "RPBE": -2.8, "spread": 1.5}, "400 °C": {"r²SCAN": 4.5, "PBEsol": 3.7, "RPBE": 4.5, "spread": 0.8}}, "in_r²SCAN": {"start's_distance_from_the_void_Å": 0.3, "at_the_start": {"neighbours": {"Cu": {"count": 3, "shortest_Å": 2.45, "mean_Å": 2.64}, "Zr": {"count": 6, "shortest_Å": 2.58, "mean_Å": 2.73}}, "charge_e": null, "moment_μB": 0.0, "cell's_moment_μB": 1.8, "atoms_near": "Cu 0.21 -1.61 1.83; Cu -0.46 -1.10 -2.16; Zr -0.53 0.93 2.34; Zr 2.22 -1.29 -0.61; Zr 1.01 1.23 -2.19; Zr -2.07 1.58 -0.87; Zr -2.12 -1.78 -0.12; Zr 2.24 1.72 0.80; Cu 0.00 2.99 0.13; Cu 0.18 -3.18 -0.39; Cu -2.25 -1.22 2.47"}, "host_atoms_displaced_over_1_Å_at_the_start": {}, "rise_in_the_cell's_pressure_on_insertion_GPa": 0.68, "estimated_change_at_a_relaxed_volume_eV": {"solution_energy": -0.02, "barrier": -0.04}, "at_the_top": {"neighbours": {"Cu": {"count": 2, "shortest_Å": 2.42, "mean_Å": 2.46}, "Zr": {"count": 8, "shortest_Å": 2.47, "mean_Å": 2.88}}, "charge_e": -1.25, "volume_Å³": 18.1, "moment_μB": 0.0, "cell's_moment_μB": 2.2, "atoms_near": "Cu -2.12 -1.11 0.35; Zr 0.05 -1.54 -1.93; Cu 2.19 0.87 0.85; Zr 0.27 -0.44 2.50; Zr 0.14 2.55 0.48; Zr 1.71 1.23 -2.00; Zr -1.34 1.36 -2.32; Zr 2.51 -1.71 0.03; Zr -2.63 1.25 1.32; Zr -0.41 -3.13 0.81"}, "moving_most_across_the_top": "Cu, 2.4 Å from the guest", "at_the_end": {"neighbours": {"Cu": {"count": 2, "shortest_Å": 2.42, "mean_Å": 2.45}, "Zr": {"count": 8, "shortest_Å": 2.5, "mean_Å": 2.85}}, "charge_e": null, "moment_μB": 0.0, "cell's_moment_μB": 3.3}, "jump_Å": 2.61, "neighbours_left_behind": 4, "other_atoms_that_moved_over_1_Å": ["Cu 2.1", "Zr 1.1", "Zr 1.1"], "band": [[0.0, 0.0], [0.4, 0.12], [0.7, 0.36], [1.1, 0.76], [1.6, 1.0], [2.1, 1.02], [2.3, 1.06], [2.5, 1.15], [2.5, 0.97], [2.6, 0.69], [2.6, 0.6]], "other_bands'_tops_eV": ["1.46", "1.50", "1.36 (unfinished)", "1.50 (unfinished)", "1.54 (unfinished)"], "moved_with_spin": false, "rise_in_the_cell's_pressure_from_start_to_top_GPa": 0.51}, "notes_on_the_results": {"doubts": ["The motion across the top is chiefly that of other atoms, so the barrier of the hopping atom's own step may differ."]}}, {"cell": 2, "solution_energy_eV": {"r²SCAN": 0.18, "PBEsol": 0.16, "RPBE": 0.16}, "barrier_eV": {"r²SCAN": 0.48, "PBEsol": 0.4, "RPBE": 0.43}, "top_over_the_element_eV": {"r²SCAN": 0.66, "PBEsol": 0.56, "RPBE": 0.59}, "end_over_start_eV": {"r²SCAN": 0.37, "PBEsol": 0.31, "RPBE": 0.36}, "log10_of_the_hop's_rate_per_s": {"100 °C": {"r²SCAN": 6.4, "PBEsol": 7.5, "RPBE": 7.1, "spread": 1.1}, "400 °C": {"r²SCAN": 9.6, "PBEsol": 10.2, "RPBE": 9.9, "spread": 0.6}}, "in_r²SCAN": {"start's_distance_from_the_void_Å": 0.5, "at_the_start": {"neighbours": {"Cu": {"count": 5, "shortest_Å": 2.36, "mean_Å": 2.57}, "Zr": {"count": 5, "shortest_Å": 2.56, "mean_Å": 2.81}}, "charge_e": null, "moment_μB": 0.0, "cell's_moment_μB": 2.5, "atoms_near": "Cu -2.09 0.27 -1.06; Cu 0.25 -0.20 -2.34; Cu 0.85 -1.32 1.77; Zr 1.61 1.93 -0.49; Zr -1.88 -0.63 1.74; Zr 0.89 -2.45 -0.80; Cu -1.64 2.24 0.33; Zr 0.15 1.86 2.14; Cu 2.85 -0.50 -0.67; Zr -0.83 2.27 -2.25; Cu -1.58 -3.10 0.88"}, "host_atoms_displaced_over_1_Å_at_the_start": {}, "rise_in_the_cell's_pressure_on_insertion_GPa": 0.75, "estimated_change_at_a_relaxed_volume_eV": {"solution_energy": -0.03, "barrier": 0.0}, "at_the_top": {"neighbours": {"Cu": {"count": 4, "shortest_Å": 2.31, "mean_Å": 2.38}, "Zr": {"count": 4, "shortest_Å": 2.54, "mean_Å": 2.69}}, "charge_e": null, "moment_μB": 0.0, "cell's_moment_μB": 2.4, "atoms_near": "Cu -1.50 1.56 -0.81; Cu 1.42 -0.07 1.89; Cu 0.63 0.87 -2.17; Cu -1.04 -1.88 1.11; Zr 1.79 -1.56 -0.92; Zr -1.37 0.63 2.11; Zr -1.57 -1.05 -2.02; Zr 1.79 2.25 -0.10; Cu -3.12 -0.53 0.38"}, "moving_most_across_the_top": "the guest", "at_the_end": {"neighbours": {"Cu": {"count": 5, "shortest_Å": 2.29, "mean_Å": 2.54}, "Zr": {"count": 6, "shortest_Å": 2.5, "mean_Å": 2.95}}, "charge_e": null, "moment_μB": 0.0, "cell's_moment_μB": 0.7}, "jump_Å": 1.94, "neighbours_left_behind": 4, "other_atoms_that_moved_over_1_Å": ["Zr 1.2"], "band": [[0.0, 0.0], [0.3, 0.07], [0.5, 0.18], [0.9, 0.34], [1.3, 0.43], [1.6, 0.38], [1.9, 0.32]], "other_bands'_tops_eV": ["0.43", "0.50", "0.58 (unfinished)", "0.78 (unfinished)", "0.88 (unfinished)"], "moved_with_spin": false, "rise_in_the_cell's_pressure_from_start_to_top_GPa": 0.0}}, {"cell": 3, "solution_energy_eV": {"r²SCAN": 0.2, "PBEsol": 0.32, "RPBE": 0.28}, "barrier_eV": {"r²SCAN": 0.46, "PBEsol": 0.56, "RPBE": 0.51}, "top_over_the_element_eV": {"r²SCAN": 0.66, "PBEsol": 0.88, "RPBE": 0.79}, "end_over_start_eV": {"r²SCAN": 0.35, "PBEsol": 0.39, "RPBE": 0.33}, "log10_of_the_hop's_rate_per_s": {"100 °C": {"r²SCAN": 6.7, "PBEsol": 5.4, "RPBE": 6.0, "spread": 1.3}, "400 °C": {"r²SCAN": 9.7, "PBEsol": 9.0, "RPBE": 9.3, "spread": 0.7}}, "in_r²SCAN": {"start's_distance_from_the_void_Å": 0.9, "at_the_start": {"neighbours": {"Cu": {"count": 6, "shortest_Å": 2.34, "mean_Å": 2.8}, "Zr": {"count": 6, "shortest_Å": 2.56, "mean_Å": 2.81}}, "charge_e": null, "moment_μB": 0.0, "cell's_moment_μB": 1.6, "atoms_near": "Cu -0.89 -0.38 2.13; Cu -0.74 1.75 -1.69; Zr 1.90 1.58 -0.68; Zr -0.82 -2.40 -0.89; Zr -2.45 1.13 0.41; Cu -1.89 -0.33 -2.02; Zr 0.96 -0.61 -2.64; Zr 2.26 -1.79 0.01; Cu 1.53 -0.91 2.43; Cu -0.16 -2.62 1.56; Cu -0.35 3.02 0.46; Zr 1.32 1.78 2.25; Cu -2.77 -1.56 1.36"}, "host_atoms_displaced_over_1_Å_at_the_start": {"Cu": 1}, "rise_in_the_cell's_pressure_on_insertion_GPa": 1.04, "estimated_change_at_a_relaxed_volume_eV": {"solution_energy": -0.05, "barrier": -0.02}, "at_the_top": {"neighbours": {"Cu": {"count": 3, "shortest_Å": 2.34, "mean_Å": 2.55}, "Zr": {"count": 7, "shortest_Å": 2.47, "mean_Å": 2.85}}, "charge_e": -1.14, "volume_Å³": 17.7, "moment_μB": 0.0, "cell's_moment_μB": 0.2, "atoms_near": "Cu 0.34 -0.45 2.27; Cu -1.92 0.51 1.30; Zr 0.01 2.31 -0.87; Zr 1.43 -2.06 -0.40; Zr -2.19 -1.53 -0.88; Zr -0.60 -0.01 -2.84; Cu -1.55 -1.92 1.60; Zr 2.62 0.89 1.17; Zr 2.35 0.38 -1.87; Zr -0.15 2.43 2.08"}, "moving_most_across_the_top": "Zr, 2.5 Å from the guest", "at_the_end": {"neighbours": {"Cu": {"count": 3, "shortest_Å": 2.36, "mean_Å": 2.59}, "Zr": {"count": 7, "shortest_Å": 2.62, "mean_Å": 2.95}}, "charge_e": -0.96, "volume_Å³": 18.1, "moment_μB": 0.0, "cell's_moment_μB": 0.1}, "jump_Å": 2.26, "neighbours_left_behind": 5, "other_atoms_that_moved_over_1_Å": ["Zr 2.0", "Cu 1.4"], "band": [[0.0, 0.0], [0.4, 0.16], [1.0, 0.43], [1.4, 0.52], [1.7], [1.9, 0.54], [2.1, 0.48], [2.3, 0.46]], "other_bands'_tops_eV": ["0.57", "1.03", "0.76 (unfinished)", "1.19 (unfinished)", "1.37 (unfinished)"], "moved_with_spin": false, "rise_in_the_cell's_pressure_from_start_to_top_GPa": 0.19}}, {"cell": 3, "solution_energy_eV": {"r²SCAN": -0.17, "PBEsol": -0.19, "RPBE": -0.12}, "barrier_eV": {"r²SCAN": 0.76, "PBEsol": 0.84, "RPBE": 0.7}, "top_over_the_element_eV": {"r²SCAN": 0.6, "PBEsol": 0.65}, "end_over_start_eV": {"r²SCAN": 0.51, "PBEsol": 0.7, "RPBE": 0.5}, "log10_of_the_hop's_rate_per_s": {"100 °C": {"r²SCAN": 2.6, "PBEsol": 1.6, "RPBE": 3.5, "spread": 1.9}, "400 °C": {"r²SCAN": 7.4, "PBEsol": 6.9, "RPBE": 7.9, "spread": 1.0}}, "in_r²SCAN": {"start's_distance_from_the_void_Å": 0.5, "at_the_start": {"neighbours": {"Cu": {"count": 3, "shortest_Å": 2.57, "mean_Å": 2.7}, "Zr": {"count": 7, "shortest_Å": 2.49, "mean_Å": 2.82}}, "charge_e": -1.33, "volume_Å³": 18.5, "moment_μB": 0.0, "cell's_moment_μB": 1.8, "atoms_near": "Zr 0.71 0.79 -2.25; Cu 0.65 -1.82 -1.70; Zr 1.14 -2.12 1.01; Zr 0.95 1.07 2.19; Zr -2.27 0.97 0.93; Cu -0.64 2.49 -0.66; Zr -1.84 -2.05 -0.27; Cu -2.07 0.80 -1.83; Zr 3.20 -0.06 -0.35; Zr -1.26 -1.45 2.82; Zr 1.94 3.02 -0.14"}, "host_atoms_displaced_over_1_Å_at_the_start": {}, "rise_in_the_cell's_pressure_on_insertion_GPa": 0.74, "estimated_change_at_a_relaxed_volume_eV": {"solution_energy": -0.02, "barrier": -0.02}, "at_the_top": {"neighbours": {"Cu": {"count": 3, "shortest_Å": 2.25, "mean_Å": 2.47}, "Zr": {"count": 6, "shortest_Å": 2.48, "mean_Å": 2.77}}, "charge_e": null, "moment_μB": 0.0, "cell's_moment_μB": 1.1, "atoms_near": "Cu -1.38 1.60 -0.79; Cu 1.26 -1.84 -0.87; Zr 2.11 0.96 -0.89; Zr -0.91 -2.11 0.96; Zr -1.07 1.10 2.07; Cu 0.45 2.69 0.44; Zr -1.04 -0.99 -2.47; Zr 2.21 -1.06 1.54; Zr -3.26 -0.28 -0.27; Cu 0.01 1.58 -2.97; Cu 1.51 -0.45 -3.09"}, "moving_most_across_the_top": "the guest", "at_the_end": {"neighbours": {"Cu": {"count": 4, "shortest_Å": 2.29, "mean_Å": 2.47}, "Zr": {"count": 5, "shortest_Å": 2.58, "mean_Å": 2.73}}, "charge_e": null, "moment_μB": 0.0, "cell's_moment_μB": 1.1}, "jump_Å": 2.5, "neighbours_left_behind": 5, "other_atoms_that_moved_over_1_Å": ["Cu 1.2"], "band": [[0.0, 0.0], [0.3, 0.17], [0.6, 0.35], [0.9, 0.5], [1.5, 0.81], [1.9, 0.74], [2.2, 0.63], [2.5]], "other_bands'_tops_eV": ["0.95", "0.95", "0.95", "1.26", "1.06 (unfinished)"], "moved_with_spin": false, "rise_in_the_cell's_pressure_from_start_to_top_GPa": 0.26}}], "run_times": ["a search for paths on the learned potential PET-MAD-S 1.6 (101 atoms): 1,691 s on 16 vCPUs (AMD EPYC).", "r²SCAN relaxations and elastic bands in our DFT code, for a guest in a void, 12 runs (101 atoms): 46 to 117 s each on one H200.", "searches for saddles and their ends with the learned potential PET-MAD, and not DFT, 6 runs (101 atoms): 1,472 to 3,624 s each on 16 vCPUs (AMD EPYC, Intel Xeon).", "searches for lower electronic states, and single points in r²SCAN, PBEsol and RPBE, in our DFT code, 8 runs (100 to 101 atoms): 63 to 379 s each on one H200.", "r²SCAN relaxation of an element's crystal in our DFT code (1 atoms): 9 s on 8 vCPUs (AMD EPYC).", "PBEsol relaxation of an element's crystal in our DFT code (1 atoms): 7 s on 8 vCPUs (AMD EPYC).", "RPBE relaxation of an element's crystal in our DFT code (1 atoms): 8 s on 8 vCPUs (AMD EPYC).", "searches for lower electronic states, and single points in r²SCAN, PBEsol and RPBE, in our DFT code (100 atoms): 48 s on one H100."]}